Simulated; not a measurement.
{"material": "amorphous Ge₃₀Se₇₀", "family": "infrared chalcogenide glasses", "design": {"base": "Se", "second": "Ge", "second_percent": 30, "third": null, "third_percent": 0, "fourth": null, "fourth_percent": 0}, "nominal_atomic_percent": {"Ge": 30.0, "Se": 70.0}, "method": "One cell of this glass, which learned potentials quenched from the melt and DFT then relaxed. One cell's values scatter about the glass's. The melts were cooled under a load, which was chosen to bring six trial glasses near their measured densities. So fast a quench leaves more disorder than a real glass has, and the composition may really crystallise or unmix. VASP then calculated the cells in r²SCAN+rVV10 at one k-point, without spin. A cell counts as relaxed if no force is over 0.15 eV/Å. A learned potential proposes how the ions follow a strain or a field, and directions in which it slides are pinned. That can leave one cell's modulus a fifth too high. The moduli are Voigt's averages, an upper bound. Neighbours are counted within 0.4 Å of the sum of their covalent radii but not across four-membered rings, and their means are over the atoms. The mean bond length averages each kind of bond's median. The formation energy is from the elements' crystals and molecules, whose runs had their own cutoff and k-meshes, with no correction. The electrons' responses are plain r²SCAN's. The spectrum is of independent electrons on a finer mesh, with the empty bands raised by HSE06's shift. Tauc's line is fitted where α is 100,000 to 400,000 per cm. The index is at 1550 nm, from that spectrum alone. The index leaves out the defects' absorption, below the Tauc gap or under 0.25 eV in r²SCAN. A nearly gapless cell's index can be a fifth from the others'.", "check_against_measurements": {"summary": "Against measurements on chalcogenide films and glasses, this method's mean error, and its root-mean-square error in a change, were: density 3% low and 4% (32 cases, and 1 with no value); Young's modulus 14% low and 20% (32 cases); index 7% high and 11% (18 cases); dielectric constant κ 4% high and 24% (8 cases, and 2 with no value); Tauc gap 22% low and 29% (27 cases). Over amorphous materials of all sorts, they were 1% high and 2% for 50 bond lengths, and 1% high and 13% for 53 coordination numbers. Between like materials the Tauc gap did no better than predicting no change. There were too few cases to judge dielectric constant κ. No formation energy or thermal conductivity was compared.", "properties": {"density": {"bar": "met", "least_change_taken_as_resolved": "10%"}, "Young's modulus": {"bar": "missed, with an error in a change of 20%, against a bar of 13% and 44% for predicting no change", "least_change_taken_as_resolved": "22%"}, "refractive index": {"bar": "missed, with an error in a change of 11%, against a bar of 3.5% and 22% for predicting no change", "least_change_taken_as_resolved": "13%"}, "mean bond length": {"bar": "missed, with an error in a change of 2.7% among films, against a bar of 2% and 22% for predicting no change", "least_change_taken_as_resolved": "4%"}, "mean coordination number": {"bar": "missed, with an error in a change of 13% (15% among films), against a bar of 10% and 69% for predicting no change", "least_change_taken_as_resolved": "17%"}}, "failed": {"Tauc gap, between like materials": "an error in a change of 29%, against a bar of 9% and 24% for predicting no change"}}, "atoms_in_the_cell": {"Ge": 30, "Se": 70}, "density_g_per_cm3": 4.073, "youngs_modulus_gpa": 13.871, "mean_coordination": 2.6, "mean_bond_length_angstrom": 2.377, "formation_energy_ev_per_atom": -0.184, "bulk_modulus_gpa": 9.784, "shear_modulus_gpa": 5.488, "failures": [], "structure_from_the_learned_potential": {"cubic_cell_side_angstrom": 14.589, "positions_angstrom": {"Ge": [[10.496, 3.088, 12.97], [1.896, 5.022, 12.705], [4.757, 7.512, 1.619], [3.282, 8.831, 13.245], [9.716, 9.183, 13.638], [9.496, 2.753, 9.579], [14.083, 1.049, 8.672], [5.8, 8.292, 7.086], [6.576, 4.431, 2.186], [13.126, 7.656, 4.398], [14.532, 7.354, 11.989], [4.312, 11.389, 7.757], [10.105, 11.014, 9.096], [12.371, 2.676, 0.629], [0.347, 13.082, 2.696], [12.045, 8.483, 10.71], [7.506, 2.096, 14.536], [11.895, 0.19, 3.604], [2.863, 4.107, 1.456], [10.477, 8.574, 2.333], [8.211, 11.517, 11.454], [1.815, 1.404, 11.522], [10.751, 14.41, 7.869], [1.824, 13.297, 14.03], [3.046, 0.04, 8.433], [0.083, 2.352, 3.533], [6.265, 4.031, 8.061], [0.518, 5.661, 5.674], [3.674, 5.396, 7.384], [2.885, 10.746, 1.665]], "Se": [[0.024, 5.95, 13.888], [10.371, 10.917, 1.911], [12.751, 5.6, 5.561], [7.241, 2.176, 9.12], [2.341, 7.277, 11.492], [1.286, 3.673, 10.856], [9.783, 12.357, 7.189], [5.502, 0.91, 13.975], [1.602, 9.318, 0.238], [4.559, 9.295, 8.871], [12.628, 7.594, 2.084], [12.975, 3.194, 9.082], [8.137, 1.415, 2.165], [1.526, 11.182, 3.561], [6.61, 6.686, 2.872], [9.075, 7.617, 0.698], [13.293, 6.516, 10.186], [6.555, 10.027, 5.662], [9.789, 8.234, 4.579], [3.881, 0.803, 10.528], [1.839, 1.11, 13.866], [6.098, 12.92, 8.171], [14.18, 3.736, 1.674], [7.859, 7.315, 7.91], [4.94, 5.516, 9.389], [9.911, 1.298, 6.174], [4.398, 10.94, 5.428], [10.022, 7.831, 11.727], [11.463, 10.583, 14.458], [2.25, 12.368, 8.399], [3.619, 12.859, 0.905], [1.376, 5.568, 7.895], [1.654, 3.841, 4.576], [7.885, 10.247, 9.476], [10.561, 11.96, 11.224], [1.577, 0.535, 3.035], [4.537, 3.311, 6.601], [7.108, 4.422, 14.428], [4.917, 9.775, 2.366], [11.731, 9.396, 5.23], [0.017, 0.055, 10.77], [13.011, 13.821, 7.626], [1.491, 1.563, 7.486], [9.726, 14.257, 4.482], [4.949, 0.033, 7.009], [9.725, 4.459, 11.224], [5.224, 7.64, 13.848], [10.973, 3.594, 7.881], [0.845, 7.868, 4.804], [6.715, 13.33, 11.402], [10.232, 0.539, 10.083], [8.417, 3.446, 3.308], [9.113, 1.178, 13.069], [2.041, 12.098, 11.945], [11.748, 9.403, 8.575], [7.911, 5.263, 6.799], [3.813, 4.271, 13.715], [11.898, 0.442, 1.274], [4.003, 10.85, 12.208], [4.759, 3.048, 2.581], [14.375, 12.636, 0.429], [12.722, 2.29, 12.902], [12.736, 2.024, 4.849], [2.795, 6.456, 2.221], [7.678, 10.386, 13.431], [6.636, 13.485, 13.805], [10.565, 4.208, 0.456], [13.638, 9.528, 12.165], [13.042, 12.757, 4.029], [4.384, 6.96, 5.752]]}}, "structure_relaxed_by_dft": {"cubic_cell_side_angstrom": 14.647, "positions_angstrom": {"Ge": [[10.564, 3.151, 12.935], [1.893, 5.03, 12.788], [4.693, 7.509, 1.66], [3.261, 8.815, 13.341], [9.802, 9.199, 13.732], [9.572, 2.716, 9.512], [14.181, 1.036, 8.753], [5.767, 8.354, 7.194], [6.638, 4.471, 2.153], [13.126, 7.694, 4.458], [14.581, 7.391, 12.021], [4.365, 11.501, 7.806], [10.151, 10.995, 9.098], [12.418, 2.793, 0.592], [0.336, 13.176, 2.639], [12.026, 8.436, 10.746], [7.604, 2.177, 14.56], [11.93, 0.214, 3.543], [2.859, 4.02, 1.546], [10.463, 8.634, 2.385], [8.289, 11.571, 11.521], [1.857, 1.439, 11.603], [10.782, 14.426, 7.851], [1.845, 13.348, 14.059], [3.117, 0.09, 8.54], [14.646, 2.387, 3.517], [6.284, 4.059, 8.053], [0.47, 5.679, 5.712], [3.653, 5.4, 7.436], [2.861, 10.779, 1.653]], "Se": [[0.035, 6.022, 13.947], [10.527, 10.961, 1.885], [12.756, 5.661, 5.672], [7.315, 2.167, 9.008], [2.335, 7.303, 11.535], [1.288, 3.693, 10.915], [9.956, 12.301, 7.142], [5.618, 0.927, 14.132], [1.563, 9.33, 0.256], [4.536, 9.415, 8.953], [12.583, 7.572, 2.155], [13.051, 3.162, 9.154], [8.35, 1.543, 2.114], [1.5, 11.287, 3.535], [6.559, 6.707, 2.905], [9.043, 7.691, 0.754], [13.31, 6.473, 10.269], [6.532, 10.031, 5.699], [9.765, 8.359, 4.648], [3.939, 0.832, 10.655], [1.887, 1.111, 13.947], [6.167, 13.017, 8.229], [14.163, 3.873, 1.73], [7.796, 7.355, 8.069], [4.923, 5.471, 9.447], [9.799, 1.16, 6.123], [4.417, 11.037, 5.477], [10.085, 7.741, 11.896], [11.643, 10.496, 14.525], [2.303, 12.487, 8.466], [3.617, 12.897, 0.886], [1.352, 5.594, 7.932], [1.555, 3.775, 4.716], [7.913, 10.313, 9.536], [10.67, 11.936, 11.215], [1.523, 0.604, 2.952], [4.533, 3.332, 6.603], [7.154, 4.496, 14.44], [4.865, 9.783, 2.393], [11.737, 9.458, 5.303], [0.078, 0.048, 10.852], [13.083, 13.933, 7.625], [1.542, 1.617, 7.617], [9.77, 14.239, 4.397], [5.019, 0.104, 7.111], [9.843, 4.459, 11.107], [5.188, 7.602, 13.944], [11.137, 3.451, 7.82], [0.811, 7.87, 4.803], [6.743, 13.348, 11.485], [10.203, 0.48, 10.074], [8.545, 3.576, 3.273], [9.163, 1.248, 13.019], [2.129, 12.137, 11.985], [11.684, 9.261, 8.576], [7.893, 5.379, 6.827], [3.762, 4.212, 13.797], [12.051, 0.523, 1.214], [4.041, 10.851, 12.359], [4.869, 3.025, 2.542], [14.434, 12.678, 0.379], [12.804, 2.368, 12.922], [12.7, 2.045, 4.833], [2.756, 6.411, 2.245], [7.808, 10.478, 13.536], [6.758, 13.557, 13.905], [10.628, 4.323, 0.346], [13.647, 9.561, 12.118], [13.089, 12.844, 3.968], [4.391, 6.992, 5.841]]}}, "run_times": ["melt and quench on a learned NEP in LAMMPS, and an anneal on PET-MAD-S 1.6, 6 runs (100 atoms): 702 to 845 s each on 4 vCPUs (AMD EPYC, Intel Xeon).", "r²SCAN+rVV10 relaxation in VASP, 6 runs (100 atoms): 324 to 1,566 s each on 16 vCPUs (AMD EPYC, Intel Xeon).", "r²SCAN response to a field in VASP, 4 runs (100 atoms): 1,149 to 2,587 s each on 16 vCPUs (AMD EPYC, Intel Xeon).", "r²SCAN+rVV10 force constants in VASP, 4 runs (100 atoms): 496 to 670 s each on 16 vCPUs (AMD EPYC).", "r²SCAN+rVV10 elastic constants in VASP, 6 runs (100 atoms): 757 to 1,183 s each on 16 vCPUs (AMD EPYC, Intel Xeon).", "HSE06 levels in VASP, 4 runs (100 atoms): 161 to 279 s each on 16 vCPUs (AMD EPYC, Intel Xeon).", "r²SCAN optical spectrum in VASP, 4 runs (100 atoms): 405 to 673 s each on 16 vCPUs (AMD EPYC, Intel Xeon)."]}